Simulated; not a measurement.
{"formula": "SrAl2O4", "space_group": "Ama2", "property": "relaxed structure and formation energy", "method": {"name": "r²SCAN", "program": "dft", "known_error": "On oxides and halides in our tests, it missed measured formation enthalpies by 0.07 eV per atom and volumes by 1% on average. Its competing phases and elements may have used any of our builds. Put on one zero, their energies agreed within 0.13 meV per atom in nine of ten, but about one magnetic run in fifty ended in another state."}, "notes": ["A learned potential took the relaxation's first steps, and DFT finished it. No distortion of lower symmetry was looked for, except any that an order of spins or orbitals brings, so the crystal may be unstable against one.", "The hull is built from a list of measured and predicted phases of these elements, in the same method. Most of those were relaxed by a learned potential and then loosely by DFT, which in a few left the potential's cell as it was.", "A label such as O1 counts that element's sites, in the structure's order.", "The formation energy is relative to fcc Sr (ferromagnetic in r²SCAN, unlike the real metal; the moments lower that metal by about 8 meV per Sr atom), fcc Al and O₂ molecules.", "The gap in r²SCAN is typically 20 to 30% too narrow, by our tests."], "values": {"formation_energy_eV_per_atom": -3.308, "energy_above_hull_meV_per_atom": 15, "cohesive_energy_eV_per_atom": 6.21, "band_gap_eV": 4.51, "gap_is_direct": true, "least_direct_gap_eV": 4.51, "density_g_per_cm3": 3.54, "volume_Å3_per_atom": 13.77, "magnetic_order": "none", "dimensions_of_bonding": 3, "is_polar": true, "nearest_neighbours_Å": {"Al–O": 1.75, "Sr–O": 2.52}, "neighbours": {"Sr": "8 O (6 at 2.52 to 2.74 and 2 at 3.13 Å) [3 more O at 3.66 to 3.73 Å]", "Al": "4 O (2 at 1.75 and 2 at 1.76 Å) [AlO₄ tetrahedron, angles 103 to 115°]", "O1": "2 Al at 1.75 Å (134° apart) and 2 Sr at 2.73 Å", "O2": "2 Al at 1.75 Å (144° apart) and 2 Sr at 2.61 and 2.74 Å", "O3": "2 Al at 1.76 Å (120° apart) and 2 Sr at 2.52 and 3.13 Å"}, "shortest_distances_of_other_pairs_Å": {"Al–Al": 3.03, "Sr–Al": 3.28}, "lowest_mixture_of_other_formulas": [{"formula": "Sr2Al6O11", "space_group": "Pnnm", "share_of_atoms": 0.543, "formation_energy_eV_per_atom": -3.332, "structure_is_from": "the Materials Project"}, {"formula": "Sr3Al4O9", "space_group": "P-1", "share_of_atoms": 0.457, "formation_energy_eV_per_atom": -3.296, "structure_is_by_analogy": true}], "energy_above_that_mixture_meV_per_atom": 8}, "measured": ["Measured on SrAl2O4 (P21): band gap 6.5 eV.", "Measured on SrAl2O4 (P21): formation enthalpy -2325 kJ/mol, or -3.442 eV/atom (298 K, Barin's thermochemical tables).", "Measured on SrAl2O4 (P21): formation enthalpy -2325 kJ/mol (298 K, Barin's thermochemical tables).", "Measured on SrAl2O4 (P21): formation enthalpy -554.98 kcal/mol (298 K).", "Measured on SrAl2O4 (P21): optical gap 6.5 eV (onset of fundamental absorption in VUV spectra).", "Measured on SrAl2O4 (P21): volume 13.71 Å³/atom (diffraction)."], "structure": {"cell": {"a": 8.49, "b": 8.859, "c": 5.127}, "sites": [["Sr", "4b", 0.25, 0.0043, 0], ["Al", "8c", 0.054, 0.1744, 0.4664], ["O", "4a", 0, 0, 0.3334], ["O", "4b", 0.25, 0.2033, 0.3744], ["O", "8c", 0.0449, 0.1774, 0.8085]], "relaxed_in": "r²SCAN", "before_relaxation": {"source": "a calculated one from the Open Quantum Materials Database", "space_group": "Ama2", "cell": {"a": 8.432, "b": 8.899, "c": 5.103}, "sites": [["Sr", "4b", 0.25, 0.0022, 0], ["Al", "8c", 0.0535, 0.1749, 0.4655], ["O", "4a", 0, 0, 0.3322], ["O", "4b", 0.25, 0.2062, 0.3655], ["O", "8c", 0.0478, 0.1764, 0.8105]]}}, "notes_on_the_results": {"notes": ["Through its 8 O, Sr shares faces with 2 Sr, edges with 4 Al, and corners with 2 Sr and 8 Al. Through its 4 O, Al shares edges with 2 Sr, and corners with 4 Sr and 4 Al (Al–O–Al 120 to 144°).", "The crystal lies 15 meV per atom above another structure of this formula, a measured one (COD 2002284) in space group P2_1. That structure has a formation energy of −3.323 eV per atom and 13.7 Å³ per atom, and is listed with 28 atoms in its primitive cell. On its own mesh of k-points, that structure's gap is 4.9 eV in r²SCAN.", "No moments survive from a start with parallel spins.", "The band gap is direct, at Γ."]}, "run_times": {"relaxation_and_ground_state": ["The learned potential PET-MAD, first guess at the structure, which DFT may not use (14 atoms): 13 s on 4 vCPUs (AMD EPYC).", "r²SCAN single point, 2 runs (14 atoms): 16 s (48 k-points, spin-polarised) and 17 s (180 k-points) on 4 vCPUs (AMD EPYC).", "r²SCAN relaxation (14 atoms, 48 k-points, 4 steps): 12 s on 4 vCPUs (AMD EPYC).", "r²SCAN single point with band energies, 2 runs (14 atoms, 48 k-points): 12 s (bands at 4 k-points) and 23 s (bands at 71 k-points) on 4 vCPUs (AMD EPYC).", "Together these used 6.2 vCPU-minutes."]}}